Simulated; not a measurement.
{"formula": "TlAgI2", "space_group": "I4/mcm", "property": "Seebeck coefficient against doping and temperature", "of": {"carriers": "electrons"}, "method": {"name": "Boltzmann equation at a constant relaxation time, on r²SCAN's bands with spin–orbit coupling and without rVV10", "program": "The DFT code and BoltzTraP2 26.3.1", "known_error": "In our only tests with gaps over 1 eV in r²SCAN, on three oxides and TiCoSb, whose gaps reach 2.2 eV, it fell short of all 14 measured coefficients, typically by a third."}, "notes": ["BoltzTraP2 interpolated the bands from 92 k-points that symmetry leaves distinct, and misses further points near the edges by about 2 meV.", "Each mass is that of one parabolic band with as many electrons and the same conductivity or Seebeck coefficient.", "The values without an axis are for grains of all orientations side by side.", "While one sign of carrier conducts, the coefficient depends on how the relaxation time changes with energy, and not on its length. The second set of values has scattering in proportion to the density of states, which in doped crystals missed measurements by more, nearly always falling short, and sometimes had the wrong sign.", "The highest power factor is sought among the dopings of 10¹⁷ to 10²¹ per cm³ that give the coefficient the carriers' own sign, and leave the Fermi level within 0.5 eV of the gap.", "Doping only moves the Fermi level in the static crystal's bands, which is crude at 10²¹ per cm³. Phonon drag and polarons are left out, and whether the crystal can be so doped or so heated isn't calculated.", "The remaining notes are on the crystal's structure and ground state.", "r²SCAN+rVV10 puts Cu's and Ag's filled d levels too high, so such a compound's gap is typically 1 to 2 eV too narrow, and can close.", "With spin–orbit coupling a gap in r²SCAN+rVV10 is usually too narrow, so it needn't be nearer the real one than the gap without."], "caution": "Some of these results are doubtful; see the notes after them.", "values": {"net_doping_per_cm3": [1e+18, 1e+19, 1e+20, 1e+21], "seebeck_coefficient_microvolt_per_K": {"300 K": [-416, -224, -76, null], "600 K": [-508, -312, -136, null], "900 K": [-562, -366, -180, null]}, "seebeck_coefficient_with_scattering_by_density_of_states_microvolt_per_K": {"300 K": [-365, -179, -50, null], "600 K": [-457, -263, -97, null], "900 K": [-510, -314, -134, null]}, "seebeck_coefficient_by_axis_microvolt_per_K": {"a": {"300 K": [-412, -221, -74, null], "600 K": [-504, -309, -134, null], "900 K": [-560, -363, -178, null]}, "c": {"300 K": [-421, -229, -80, null], "600 K": [-514, -318, -140, null], "900 K": [-566, -369, -182, null]}}, "conductivity_over_relaxation_time_1e18_per_ohm_m_s": {"300 K": [0.052, 0.51, 5.0, null], "600 K": [0.051, 0.51, 5.0, null], "900 K": [0.05, 0.49, 4.9, null]}, "conductivity_over_relaxation_time_by_axis_1e18_per_ohm_m_s": {"a": {"300 K": [0.047, 0.46, 4.3, null], "600 K": [0.045, 0.44, 4.3, null], "900 K": [0.043, 0.43, 4.2, null]}, "c": {"300 K": [0.061, 0.62, 6.4, null], "600 K": [0.063, 0.63, 6.4, null], "900 K": [0.063, 0.63, 6.3, null]}}, "undoped_seebeck_coefficient_microvolt_per_K": {"900 K": -569}, "undoped_seebeck_coefficient_with_scattering_by_density_of_states_microvolt_per_K": {"900 K": -834}, "undoped_seebeck_coefficient_by_axis_microvolt_per_K": {"a": {"900 K": -739}, "c": {"900 K": -380}}, "undoped_conductivity_over_relaxation_time_1e18_per_ohm_m_s": {"900 K": 0.0007}, "undoped_conductivity_over_relaxation_time_by_axis_1e18_per_ohm_m_s": {"a": {"900 K": 0.00055}, "c": {"900 K": 0.001}}, "undoped_carriers_of_each_sign_per_cm3": {"900 K": 1.2e+16}, "fermi_level_above_the_conduction_band_bottom_eV": {"300 K": [-0.06, 0.01, 0.14, null], "600 K": [-0.17, -0.05, 0.12, null], "900 K": [-0.31, -0.13, 0.09, null]}, "conductivity_mass_in_electron_masses": {"300 K": [0.55, 0.55, 0.56, null], "600 K": [0.56, 0.56, 0.57, null], "900 K": [0.57, 0.57, 0.58, null]}, "seebeck_mass_in_electron_masses": {"300 K": [0.55, 0.55, 0.57, null], "600 K": [0.56, 0.56, 0.57, null], "900 K": [0.57, 0.57, 0.58, null]}, "highest_power_factor_over_relaxation_time_1e10_W_per_m_K2_s": {"300 K": 3.2, "600 K": 9.2, "900 K": 17}, "doping_at_that_power_factor_per_cm3": {"300 K": 4e+19, "600 K": 1e+20, "900 K": 2e+20}, "seebeck_coefficient_at_that_power_factor_microvolt_per_K": {"300 K": -123, "600 K": -129, "900 K": -137}, "gap_of_these_bands_eV": 1.48}, "structure": {"cell": {"a": 8.285, "c": 7.673}, "sites": [["Tl", "4a", 0, 0, 0.25], ["Ag", "4b", 0, 0.5, 0.25], ["I", "8h", 0.1821, 0.6821, 0]], "relaxed_in": "r²SCAN+rVV10", "starting_structure": "a measured one from the Crystallography Open Database"}, "ground_state": {"method": "r²SCAN+rVV10", "program": "dft", "energy_above_hull_meV_per_atom": 0, "magnetic_order": "none"}, "notes_on_the_results": {"notes": ["The bands have a gap of 1.48 eV, against a gap of 1.80 eV without spin–orbit coupling.", "Within 0.3 eV of their bottom, the conduction bands have minima at the zone-boundary point k = (1, 0, 0) (one valley). Here k is in the reciprocal axes of the conventional cell. Valleys with a barrier of under 15 meV between them count as one.", "The undoped values hang on the gap, and the coefficient above all on the assumption that electrons and holes have the same relaxation time. At 900 K they hold only for a perfect crystal, since a real one's defects can outnumber so few carriers. At 900 K the coefficient can be tens of μV/K off, since the sums count no state over 18 kT from the Fermi level. At 300 and 600 K the gap is too wide for the sums to give them.", "A null Seebeck coefficient at one doping is where the Fermi level would lie over 0.5 eV beyond the gap, which wasn't calculated.", "The remaining notes are on the crystal's structure and ground state.", "An estimate puts this formula's other structure higher. It rests on a stored DFT result in the DFT code's r²SCAN, shifted by a fit to the scale of the DFT code's r²SCAN+rVV10. Only the shift depends on a structure that a learned potential relaxed."]}, "run_times": {"this_property": ["r²SCAN single point, 2 runs (8 atoms): 7 s (32 k-points) and 9 s (192 k-points) on 4 vCPUs (AMD EPYC).", "r²SCAN single point with band energies, 2 runs (8 atoms, 32 k-points): 5 s (bands at 3 k-points) and 7 s (bands at 36 k-points) on 4 vCPUs (AMD EPYC).", "r²SCAN+SOC single point with band energies, 3 runs (8 atoms, 32 k-points): from 10 s (bands at 21 k-points) to 24 s (bands at 72 k-points) on 16 vCPUs (AMD EPYC), summing to 46 s.", "BoltzTraP2, band interpolation and Boltzmann transport (8 atoms, 10 bands, 92 irreducible k-points): 5 s on 4 vCPUs (AMD EPYC).", "BoltzTraP2, band interpolation and search for valleys (8 atoms, 10 bands, 92 irreducible k-points): 2 s on 4 vCPUs (AMD EPYC).", "Together these used 15 vCPU-minutes."]}}